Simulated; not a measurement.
{"material": "amorphous Ge₀.₇Y₀.₃O₁.₈₅ on GaN", "family": "amorphous insulators on GaN and silicon carbide", "design": {"channel": "GaN", "host": "Ge", "guest": "Y", "share": 0.3, "nitrogen": 0}, "what": "one cell of amorphous Ge₀.₇Y₀.₃O₁.₈₅", "formula": "Y12Ge28O74", "method": "Quenched from the melt with the learned potential PET-MAD, which also gave the vibrations, and relaxed with its cell in r²SCAN (our DFT code). The gap with vibrations is from one snapshot, so its difference from the gap at rest is noisy. A gap is at Γ. It passes over one filled level for every 20 anions, and up to as many empty ones that are spread over fewer than ten atoms. The optical permittivity is from r²SCAN in VASP.", "check_against_measurements": {"summary": "Barriers for holes were compared with 18 photoemission values from three groups, mostly of simple oxides on GaN. A change of insulator within one group's values was 0.63 eV off, against 1.03 eV for predicting no change, but among the metal oxides alone it was hardly better than predicting no change. Barriers for electrons failed the same check (1.6 eV off, no better than no change), and oxynitrides, the interface's own dipole and the other properties are unchecked.", "properties": {"barrier for holes": {"bar": "missed, with an error in a change of 0.63 eV, where 0.5 was allowed and predicting no change gives 1.03", "least_change_taken_as_resolved": "0.65 eV"}}, "failed": {"barrier for electrons": "an error in a change of 1.63 eV, against a bar of 0.50 and 1.60 for predicting no change"}}, "known_limit": "Against 12 measured cases on GaN and SiC, ten of this method's conduction edges were within about 0.8 eV, as often high as low. MgO's was about 3 eV too low, and that of an oxide of Al and Ti 1.5 eV too high. So a change in the barrier for electrons between insulators was no better than predicting none.", "caveats": ["By our own rule, a cell is partly crystallised if its cations' strongest Bragg peak is over half a perfect crystal's. Glassy ones have 0.15 to 0.4 of it, and some lie between.", "The hybrid's gaps of these glasses can miss those of real films by about 2 eV either way. Silica's is 9.9 eV against a measured 8.9 (Afanas'ev and Stesmans, 2000), and MgO's barriers on GaN are 2.3 eV for holes and 0.1 for electrons, against a measured 1.2 and 2.8 (Supardan and colleagues, 2019)."], "quench_ps": 15.0, "partly_crystallised": false, "density_g_cm3": 4.442, "optical_permittivity_zz": 3.088, "gap_ev": {"r2scan": 3.661, "hse06": 4.808, "dielectric_dependent_pbe0": 6.308, "dielectric_dependent_pbe0_with_vibrations": 6.184}, "cations": {"Ge": {"anions_around": 4.214, "median_bond_angstrom": 1.768}, "Y": {"anions_around": 6.833, "median_bond_angstrom": 2.326}}, "largest_force_left_ev_angstrom": 0.049, "structure_from_learned_potential": {"lattice_angstrom": [[11.713, 0.0, 0.0], [0.0, 11.713, 0.0], [0.0, 0.0, 11.713]], "sites_fractional": [["O", 0.2532, 0.7691, 0.8408], ["O", 0.8695, 0.256, 0.0052], ["O", 0.1157, 0.6269, 0.0368], ["Ge", 0.8866, 0.294, 0.6204], ["Ge", 0.3774, 0.1038, 0.7603], ["O", 0.243, 0.3875, 0.6517], ["O", 0.6713, 0.2548, 0.9043], ["Ge", 0.3133, 0.4846, 0.9767], ["Ge", 0.3357, 0.7239, 0.7236], ["O", 0.9574, 0.6682, 0.198], ["Ge", 0.7193, 0.4986, 0.3531], ["O", 0.5031, 0.7851, 0.2266], ["O", 0.538, 0.0198, 0.5223], ["Ge", 0.4022, 0.9954, 0.9987], ["Ge", 0.7589, 0.1567, 0.9673], ["Ge", 0.2584, 0.7942, 0.3663], ["Y", 0.8332, 0.3747, 0.8531], ["O", 0.2287, 0.7979, 0.2247], ["Ge", 0.4833, 0.1531, 0.2019], ["O", 0.1298, 0.9281, 0.7319], ["O", 0.3384, 0.2377, 0.8125], ["O", 0.2292, 0.5197, 0.8523], ["Y", 0.1568, 0.3147, 0.8119], ["Ge", 0.7835, 0.9862, 0.1584], ["O", 0.1413, 0.8518, 0.4435], ["O", 0.0457, 0.6814, 0.8096], ["O", 0.4434, 0.4157, 0.9584], ["Ge", 0.0938, 0.9857, 0.4007], ["O", 0.7068, 0.4484, 0.2123], ["Y", 0.1476, 0.2916, 0.508], ["O", 0.4752, 0.1104, 0.0548], ["O", 0.0439, 0.4242, 0.1624], ["O", 0.6066, 0.6568, 0.0524], ["O", 0.1825, 0.1929, 0.1277], ["O", 0.1497, 0.1764, 0.6682], ["Y", 0.5182, 0.707, 0.3936], ["Ge", 0.0813, 0.0718, 0.7452], ["O", 0.6461, 0.8562, 0.4205], ["O", 0.8671, 0.4636, 0.3654], ["O", 0.9394, 0.2217, 0.5003], ["O", 0.6432, 0.4078, 0.4482], ["O", 0.5363, 0.277, 0.6264], ["O", 0.4453, 0.6395, 0.782], ["Ge", 0.0894, 0.5687, 0.8959], ["O", 0.8857, 0.1951, 0.2785], ["O", 0.3114, 0.4141, 0.202], ["O", 0.3346, 0.0558, 0.6239], ["O", 0.279, 0.9657, 0.074], ["O", 0.3752, 0.8838, 0.4195], ["O", 0.5342, 0.2879, 0.1925], ["Y", 0.5196, 0.3118, 0.8226], ["Ge", 0.8665, 0.1173, 0.402], ["O", 0.9207, 0.9674, 0.1028], ["O", 0.1167, 0.0215, 0.2527], ["Y", 0.9292, 0.7809, 0.0503], ["O", 0.7207, 0.8561, 0.1042], ["O", 0.8387, 0.4367, 0.5989], ["O", 0.6935, 0.64, 0.378], ["O", 0.0567, 0.4481, 0.5101], ["Ge", 0.5795, 0.6223, 0.7172], ["Ge", 0.1827, 0.3439, 0.161], ["O", 0.9357, 0.8664, 0.8541], ["Ge", 0.7076, 0.6145, 0.9456], ["O", 0.9818, 0.3121, 0.7326], ["O", 0.4771, 0.8603, 0.0067], ["O", 0.6087, 0.6867, 0.5883], ["O", 0.5661, 0.0474, 0.2714], ["O", 0.7661, 0.0428, 0.8679], ["O", 0.9529, 0.9981, 0.4434], ["O", 0.5251, 0.1135, 0.779], ["O", 0.4104, 0.8307, 0.6473], ["O", 0.6926, 0.4682, 0.9435], ["Ge", 0.3134, 0.5249, 0.3154], ["Ge", 0.8529, 0.9596, 0.7745], ["Ge", 0.2098, 0.1451, 0.2796], ["Y", 0.5259, 0.4606, 0.1334], ["O", 0.1042, 0.85, 0.9847], ["O", 0.7293, 0.1057, 0.4706], ["Ge", 0.0982, 0.822, 0.8335], ["Y", 0.657, 0.1066, 0.6553], ["O", 0.8468, 0.645, 0.9736], ["Ge", 0.6375, 0.0015, 0.3933], ["O", 0.7142, 0.1029, 0.0983], ["Ge", 0.9281, 0.5137, 0.5011], ["O", 0.1557, 0.2854, 0.3108], ["O", 0.174, 0.5795, 0.2788], ["O", 0.2791, 0.443, 0.4401], ["Ge", 0.4079, 0.9475, 0.5519], ["Y", 0.2776, 0.7705, 0.0542], ["O", 0.2565, 0.6365, 0.6297], ["Ge", 0.5782, 0.7966, 0.1042], ["O", 0.3575, 0.1325, 0.2819], ["O", 0.7814, 0.9924, 0.3061], ["O", 0.6112, 0.4712, 0.7116], ["O", 0.9378, 0.0612, 0.7036], ["O", 0.4528, 0.5132, 0.5646], ["O", 0.2092, 0.3775, 0.0102], ["O", 0.7578, 0.9202, 0.6669], ["Y", 0.7646, 0.7699, 0.5351], ["O", 0.7695, 0.2475, 0.6992], ["O", 0.1813, 0.1048, 0.4346], ["O", 0.0959, 0.1232, 0.8863], ["Ge", 0.068, 0.5772, 0.1778], ["Ge", 0.5655, 0.4107, 0.5741], ["Ge", 0.3013, 0.5021, 0.5787], ["O", 0.0046, 0.4508, 0.8954], ["O", 0.9035, 0.6556, 0.5247], ["O", 0.4632, 0.5443, 0.2925], ["Y", 0.8668, 0.3448, 0.1858], ["O", 0.3438, 0.9985, 0.861], ["O", 0.3254, 0.6658, 0.4052], ["O", 0.6779, 0.6807, 0.8134], ["O", 0.3558, 0.5989, 0.0596], ["Y", 0.1026, 0.0337, 0.0524]]}, "structure_after_r2scan": {"lattice_angstrom": [[11.768, -0.002, 0.09], [-0.002, 11.709, -0.036], [0.09, -0.036, 11.624]], "sites_fractional": [["O", 0.2521, 0.7695, 0.8403], ["O", 0.8682, 0.2564, 0.9993], ["O", 0.113, 0.627, 0.0382], ["Ge", 0.8872, 0.2946, 0.6177], ["Ge", 0.3769, 0.1018, 0.7626], ["O", 0.2437, 0.3865, 0.6517], ["O", 0.6695, 0.2556, 0.9022], ["Ge", 0.3126, 0.4853, 0.9777], ["Ge", 0.3373, 0.7231, 0.7242], ["O", 0.9578, 0.6695, 0.204], ["Ge", 0.7214, 0.4988, 0.3519], ["O", 0.504, 0.7879, 0.2319], ["O", 0.5383, 0.0201, 0.525], ["Ge", 0.4016, 0.9942, 0.0016], ["Ge", 0.7574, 0.1579, 0.9636], ["Ge", 0.2594, 0.7954, 0.3679], ["Y", 0.8317, 0.3771, 0.8495], ["O", 0.2283, 0.7992, 0.2264], ["Ge", 0.483, 0.1528, 0.204], ["O", 0.1304, 0.9269, 0.7302], ["O", 0.3364, 0.2358, 0.8143], ["O", 0.2293, 0.5201, 0.8531], ["Y", 0.1555, 0.3132, 0.8122], ["Ge", 0.7816, 0.9884, 0.1556], ["O", 0.1415, 0.853, 0.4461], ["O", 0.0466, 0.6805, 0.8096], ["O", 0.4427, 0.417, 0.958], ["Ge", 0.0924, 0.9851, 0.4006], ["O", 0.7086, 0.4478, 0.2105], ["Y", 0.1479, 0.2922, 0.508], ["O", 0.4751, 0.1093, 0.0561], ["O", 0.0436, 0.4243, 0.1643], ["O", 0.606, 0.6576, 0.0561], ["O", 0.1828, 0.1926, 0.1262], ["O", 0.1506, 0.1756, 0.6668], ["Y", 0.5188, 0.7063, 0.3963], ["Ge", 0.0818, 0.0707, 0.7432], ["O", 0.6456, 0.8565, 0.4215], ["O", 0.8683, 0.464, 0.3633], ["O", 0.9387, 0.2217, 0.4956], ["O", 0.6452, 0.4078, 0.4474], ["O", 0.5378, 0.2768, 0.6266], ["O", 0.4461, 0.641, 0.7844], ["Ge", 0.0891, 0.5681, 0.8962], ["O", 0.8845, 0.1945, 0.2742], ["O", 0.3105, 0.415, 0.2002], ["O", 0.3333, 0.0531, 0.6268], ["O", 0.2771, 0.9659, 0.076], ["O", 0.3747, 0.8857, 0.4198], ["O", 0.5338, 0.2876, 0.1938], ["Y", 0.5172, 0.3096, 0.8225], ["Ge", 0.8655, 0.1169, 0.3993], ["O", 0.9191, 0.9684, 0.101], ["O", 0.1146, 0.0212, 0.2519], ["Y", 0.9304, 0.78, 0.055], ["O", 0.7181, 0.8584, 0.1029], ["O", 0.8402, 0.4378, 0.5987], ["O", 0.694, 0.64, 0.377], ["O", 0.0575, 0.4488, 0.5079], ["Ge", 0.5812, 0.6234, 0.7204], ["Ge", 0.1826, 0.3437, 0.1614], ["O", 0.9361, 0.8664, 0.8535], ["Ge", 0.7087, 0.615, 0.9501], ["O", 0.9827, 0.3122, 0.7287], ["O", 0.4762, 0.8595, 0.0088], ["O", 0.6112, 0.6864, 0.5903], ["O", 0.5651, 0.0484, 0.2736], ["O", 0.7646, 0.0434, 0.8635], ["O", 0.9507, 0.9975, 0.4404], ["O", 0.5239, 0.1127, 0.7795], ["O", 0.4132, 0.8281, 0.6457], ["O", 0.6942, 0.4684, 0.9495], ["Ge", 0.3137, 0.5263, 0.3137], ["Ge", 0.8543, 0.9579, 0.7727], ["Ge", 0.2089, 0.144, 0.2783], ["Y", 0.5288, 0.4588, 0.1321], ["O", 0.1028, 0.8503, 0.985], ["O", 0.729, 0.1066, 0.4712], ["Ge", 0.0974, 0.8218, 0.8329], ["Y", 0.6601, 0.1046, 0.6585], ["O", 0.8471, 0.6462, 0.9766], ["Ge", 0.6371, 0.002, 0.3945], ["O", 0.7129, 0.1048, 0.0961], ["Ge", 0.9296, 0.514, 0.4991], ["O", 0.1563, 0.2851, 0.3109], ["O", 0.1744, 0.5804, 0.2795], ["O", 0.2812, 0.4434, 0.4391], ["Ge", 0.4087, 0.947, 0.553], ["Y", 0.2747, 0.7709, 0.0536], ["O", 0.2593, 0.6355, 0.6304], ["Ge", 0.5767, 0.7982, 0.1064], ["O", 0.3557, 0.1327, 0.2824], ["O", 0.7792, 0.9934, 0.3045], ["O", 0.6117, 0.4722, 0.7124], ["O", 0.9395, 0.0595, 0.7018], ["O", 0.454, 0.5113, 0.5654], ["O", 0.2085, 0.3777, 0.0097], ["O", 0.7603, 0.9184, 0.6652], ["Y", 0.7663, 0.7695, 0.5317], ["O", 0.7707, 0.2479, 0.6981], ["O", 0.1793, 0.1041, 0.434], ["O", 0.0952, 0.1231, 0.8853], ["Ge", 0.0672, 0.5773, 0.1816], ["Ge", 0.5671, 0.4104, 0.5747], ["Ge", 0.3031, 0.5007, 0.5787], ["O", 0.0037, 0.4508, 0.8945], ["O", 0.9053, 0.656, 0.5217], ["O", 0.4635, 0.5448, 0.2904], ["Y", 0.8666, 0.344, 0.1818], ["O", 0.3458, 0.9954, 0.863], ["O", 0.3256, 0.6669, 0.4048], ["O", 0.679, 0.6798, 0.8174], ["O", 0.3529, 0.6012, 0.0593], ["Y", 0.1015, 0.0341, 0.0515]]}, "run_times": ["r²SCAN and HSE06 on the channel's crystal in our DFT code (4 atoms): 11 s on 16 vCPUs (Intel Xeon).", "melt, quench and vibrations of the glass with PET-MAD, 6 runs (114 atoms): 2,127 to 2,451 s each on 4 vCPUs (AMD EPYC).", "r²SCAN relaxation of the glass in our DFT code, 6 runs (114 atoms): 154 to 641 s each on 16 vCPUs (AMD EPYC).", "levels of the glass in our DFT code, once with HSE06 and twice with dielectric-dependent PBE0, 6 runs (114 atoms): 334 to 1,002 s each on 16 vCPUs (AMD EPYC, Intel Xeon).", "melt and quench of the insulator on the channel with PET-MAD, 10 runs (291 atoms): 1,271 to 1,868 s each on 16 vCPUs (AMD EPYC).", "r²SCAN relaxation of the stack in our DFT code, 10 runs (381 atoms): 328 to 844 s each on 16 vCPUs (AMD EPYC, Intel Xeon)."]}